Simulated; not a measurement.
{"formula": "SmAsO4", "space_group": "I4_1/a", "property": "Seebeck coefficient against doping and temperature", "of": {"carriers": "holes"}, "method": {"name": "Boltzmann equation at a constant relaxation time, on r²SCAN's bands with spin–orbit coupling", "program": "VASP 6.6.1 and BoltzTraP2 26.3.1", "known_error": "In our only tests with gaps over 1 eV in r²SCAN, on three oxides and TiCoSb, whose gaps reach 2.2 eV, it fell short of all 14 measured coefficients, typically by a third."}, "notes": ["The bands are VASP's, with its own PAW files, since our DFT code can't give spin–orbit coupling with the PAW files that we made to hold 4f in the core. So their gap without the coupling can differ from the ground state's.", "BoltzTraP2 interpolated the bands from 195 k-points that symmetry leaves distinct, and misses further points near the edges by about 1 meV.", "Each mass is that of one parabolic band with as many holes and the same conductivity or Seebeck coefficient.", "The values without an axis are for grains of all orientations side by side.", "While one sign of carrier conducts, the coefficient depends on how the relaxation time changes with energy, and not on its length. The second set of values has scattering in proportion to the density of states, which in doped crystals missed measurements by more, nearly always falling short, and sometimes had the wrong sign.", "Doping only moves the Fermi level in the static crystal's bands, which is crude at 10²¹ per cm³. Phonon drag and polarons are left out, and whether the crystal can be so doped or so heated isn't calculated.", "The remaining notes are on the crystal's structure and ground state.", "Sm is calculated as trivalent, with its 4f electrons held in the core, so their moment and levels are left out. Its PAW file is pslibrary's, regenerated with an added f projector that was set by agreement with VASP.", "Sm's empty 4f level may really lie below the conduction band, and narrow the gap.", "The gap in r²SCAN is usually too narrow, unless a real 4f level lies inside it."], "caution": "Some of these results are doubtful; see the notes after them.", "structure": {"origin_choice": 2, "cell": {"a": 5.071, "c": 11.456}, "sites": [["Sm", "4a", 0, 0.25, 0.125], ["As", "4b", 0, 0.25, 0.625], ["O", "16f", 0.1395, 0.0023, 0.703]], "relaxed_in": "r²SCAN", "starting_structure": "a calculated one from the Materials Project"}, "values": {"net_doping_per_cm3": [1e+18, 1e+19, 1e+20, 1e+21], "seebeck_coefficient_microvolt_per_K": {"300 K": [756, 558, 361, 176], "600 K": [842, 644, 446, 251], "900 K": [887, 689, 490, 294]}, "seebeck_coefficient_with_scattering_by_density_of_states_microvolt_per_K": {"300 K": [679, 481, 287, 114], "600 K": [784, 585, 388, 198], "900 K": [851, 653, 455, 262]}, "seebeck_coefficient_by_axis_microvolt_per_K": {"a": {"300 K": [757, 559, 362, 177], "600 K": [837, 638, 440, 245], "900 K": [874, 676, 478, 280]}, "c": {"300 K": [751, 553, 356, 175], "600 K": [861, 663, 465, 274], "900 K": [924, 726, 528, 332]}}, "conductivity_over_relaxation_time_1e18_per_ohm_m_s": {"300 K": [0.0064, 0.064, 0.64, 6.1], "600 K": [0.0049, 0.049, 0.49, 4.7], "900 K": [0.004, 0.04, 0.39, 3.8]}, "conductivity_over_relaxation_time_by_axis_1e18_per_ohm_m_s": {"a": {"300 K": [0.0075, 0.075, 0.75, 7.2], "600 K": [0.0057, 0.057, 0.57, 5.4], "900 K": [0.0044, 0.044, 0.44, 4.2]}, "c": {"300 K": [0.0042, 0.042, 0.42, 3.9], "600 K": [0.0034, 0.034, 0.33, 3.2], "900 K": [0.0031, 0.031, 0.31, 3.0]}}, "fermi_level_below_the_valence_band_top_eV": {"300 K": [-0.16, -0.1, -0.04, 0.04], "600 K": [-0.38, -0.26, -0.14, -0.02], "900 K": [-0.63, -0.45, -0.27, -0.09]}, "conductivity_mass_in_electron_masses": {"300 K": [4.4, 4.4, 4.4, 4.6], "600 K": [5.7, 5.7, 5.7, 6.0], "900 K": [7.1, 7.1, 7.2, 7.4]}, "seebeck_mass_in_electron_masses": {"300 K": [7.6, 7.6, 7.7, 7.8], "600 K": [7.4, 7.5, 7.4, 7.4], "900 K": [7.0, 7.0, 7.0, 7.0]}, "highest_power_factor_over_relaxation_time_1e10_W_per_m_K2_s": {"300 K": 19, "600 K": 30, "900 K": 33}, "doping_at_that_power_factor_per_cm3": {"300 K": 1e+21, "600 K": 1e+21, "900 K": 1e+21}, "seebeck_coefficient_at_that_power_factor_microvolt_per_K": {"300 K": 176, "600 K": 251, "900 K": 294}, "gap_of_these_bands_eV": 4.86}, "ground_state": {"method": "r²SCAN", "program": "our DFT code", "energy_above_hull_meV_per_atom": 0, "magnetic_order_without_4f_moments": "none"}, "notes_on_the_results": {"notes": ["The bands have a gap of 4.86 eV, against a gap of 4.88 eV without spin–orbit coupling. The 4f electrons of Sm are held in the core. That leaves out their moments, which would scatter the carriers, and their levels, which may lie in the gap and trap them.", "Within 0.3 eV of their top, the valence bands have maxima at Γ (one valley) and at Γ (one valley, 0.02 eV lower).", "The highest power factor is sought among the dopings of 10¹⁷ to 10²¹ per cm³ that give the coefficient the carriers' own sign, and leave the Fermi level within 0.5 eV of the gap. At 300, 600 and 900 K it is still rising at one of those limits."]}, "run_times": {"this_property": ["VASP, r²SCAN single point, 2 runs (12 atoms): 43 s (32 k-points, light settings) and 98 s (144 k-points) on 4 vCPUs (AMD EPYC).", "VASP, r²SCAN single point with band energies (12 atoms, 75 k-points, bands at 91 k-points): 4.6 min on 4 vCPUs (AMD EPYC).", "VASP, r²SCAN+SOC single point with band energies, 3 runs (12 atoms, 75 k-points): from 5.6 min (bands at 21 k-points) to 19 min (bands at 166 k-points) on 16 vCPUs, summing to 32 min.", "BoltzTraP2, band interpolation and Boltzmann transport (12 atoms, 11 bands, 195 irreducible k-points): 6 s on 4 vCPUs (Intel Xeon).", "BoltzTraP2, band interpolation and search for valleys (12 atoms, 11 bands, 195 irreducible k-points): 3 s on 4 vCPUs (Intel Xeon).", "Together these used 9.0 vCPU-hours."]}}